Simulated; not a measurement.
{"formula": "Ba2LaMoO6", "space_group": "C2/m", "property": "refractive index and optical absorption", "method": {"name": "r²SCAN+U by independent particles, moved to HSE06's gap, without excitons, local fields, phonons or spin–orbit coupling", "program": "dft", "known_error": "We have no test on magnets, and in our tests on 54 other crystals with direct gaps over 1.2 eV, it missed the refractive index measured below the gap by 3% on average."}, "notes": ["In a magnet one shift for all transitions is crude, and those within an ion's own shell, which colour many such crystals, are missing. r²SCAN+U misplaces the f levels of La, so the transitions from or to them are unreliable.", "The onsets share the error of HSE06's gap. In our one test on a magnet of a 4d or 5d metal HSE06's gap was about 2 eV wider than the measured one, and in 44 magnetic insulators of 3d metals it missed by 0.7 eV on average.", "The remaining notes are on the crystal's structure and ground state.", "The gap in r²SCAN+U may be too narrow, but a U on Mo or W can also open a gap in a crystal that is really a metal.", "r²SCAN+U can choose the wrong magnetic order, or give one to a crystal that really has none.", "A U can give moments to a compound with one d electron that really has none, as it does the metal SrVO₃, and VO₂, whose ions really pair."], "caution": "Some of these results are doubtful; see the notes after them.", "values": {"refractive_index_at_long_wavelengths": 2.19, "electronic_permittivity": 4.78, "refractive_index_at_589_nm": 2.27, "refractive_index_at_589_nm_by_polarisation": {"at 27° from a": 2.24, "at 20° from b": 2.26, "at 54° from c": 2.32}, "birefringence_at_long_wavelengths": 0.062, "birefringence_at_589_nm": 0.076, "abbe_number": null, "onset_of_direct_absorption_at_1_per_μm_eV": 3.11, "onset_above_band_gap_eV": 1.71, "onset_of_direct_absorption_at_10_per_μm_eV": 3.16, "direct_absorption_at_589_nm_per_μm": 0.21, "efficiency_of_an_ideal_solar_cell_0.5_μm_thick_by_direct_absorption_percent": 5.6}, "structure": {"cell": {"a": 10.439, "b": 6.105, "c": 6.167, "beta": 125.55}, "sites": [["Ba", "4i", 0.2472, 0, 0.7378], ["La", "2a", 0, 0, 0], ["Mo", "2d", 0, 0.5, 0.5], ["O", "4i", 0.2807, 0, 0.213], ["O", "8j", 0.0383, 0.2667, 0.3104]], "relaxed_in": "r²SCAN+U (U = 2.7 eV on Mo)", "starting_structure": "a guess, made by putting other elements into another crystal's structure, and relaxing or resizing it with learned potentials"}, "ground_state": {"method": "r²SCAN+U", "program": "dft", "energy_above_hull_meV_per_atom": 16, "magnetic_order": "antiferromagnetic"}, "notes_on_the_results": {"notes": ["Every transition is moved up by 0.33 eV, which makes the least direct gap 1.44 eV, as in HSE06. The band gap in HSE06 is 1.39 eV, and without phonons nothing is absorbed between the two.", "The transition across r²SCAN+U's least direct gap is forbidden or nearly so: its Kane energy 2|p|²/m is under 0.01 eV. The first transition at that point whose mean Kane energy is 1 eV or more lies 2.76 eV higher.", "Direct absorption that is under 1 per μm, but can still matter in a thick piece, begins at the least direct gap of 1.44 eV.", "Some polarisation reaches 1 per μm at 3.09 eV, and at 3.61 eV all of them do, a spread of 0.52 eV. The first polarisation lies at 36° from b and the last at 36° from a, 39° apart. In between, the strongest absorption falls back to 1.9 per μm, at 3.37 eV.", "Up to 8 eV, the mean ε₂, smoothed by 0.1 eV, has peaks of 1.1 at 3.2 eV, 4.6 at 5.1 eV and 6.4 at 7.0 eV.", "Light of 589 nm lies above the direct gap, so the index there is the real part of a complex one, which we haven't tested and which can change fast with the wavelength. The mean index rises by 0.0822 from 656 to 486 nm, for an Abbe number of 15.5, which doesn't count, since the crystal absorbs at or near those wavelengths.", "Sunlight (AM1.5G) offers 33.1 mA/cm² above the band gap of 1.39 eV, of which a film 500 nm thick on a mirror, with no reflection at its front, absorbs 5.8. With only the radiative loss of a perfect absorber with that gap, a film's efficiency would be 5.6%.", "HSE06 can hold up moments and open a false gap in a compound of a 4d or 5d metal that is really a metal, as many ruthenates and molybdates are.", "The remaining notes are on the crystal's structure and ground state.", "The crystal's relaxation began in space group P-1 with 10 atoms in the primitive cell, and ended within 0.03 Å of the higher symmetry of space group C2/m."]}, "run_times": {"this_property": ["HSE06 single point with band energies, 2 runs (20 atoms, 24 k-points, bands at 7 k-points, spin-polarised): 48 to 62 s each on 16 vCPUs (AMD EPYC).", "PBEsol+U single point, 2 runs (20 atoms, 8 k-points, spin-polarised): 9 to 10 s each on 4 vCPUs (AMD EPYC).", "PBEsol+U search for the lowest filling of the orbitals (20 atoms, 8 k-points, spin-polarised, light settings): 79 s on 4 vCPUs (AMD EPYC).", "r²SCAN+U single point with independent-particle optics (20 atoms, 108 k-points, 201 bands, k·p interpolation between the k-points, spin-polarised): 4.2 min on 16 vCPUs (Intel Xeon).", "r²SCAN+U single point with independent-particle optics (20 atoms, 108 k-points, 1 k-point for the optics, 81 empty bands, spin-polarised): 58 s on 16 vCPUs (AMD EPYC).", "Together these used 2.0 vCPU-hours."]}}